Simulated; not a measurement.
{"formula": "Ag2HgSnSe4", "space_group": "Pmn2_1", "property": "point defect", "of": {"defect": "Hg on Sn's site"}, "method": {"name": "r²SCAN+rVV10 supercell at one k-point, searched from several starting structures in PBEsol, corrected for its size, and set against HSE06's band edges, with the energies of the states that are stable or nearly so from a larger supercell of 96 atoms", "program": "VASP 6.6.1, with our DFT code for the band edges and the permittivity, and pydefect 0.10.1 for the correction", "known_error": "This sort of defect wasn't checked systematically, but donors' levels deeper than 0.1 eV were 0.4 eV from measured ones on average, and anion vacancies' 0.6 eV; formation energies were 0.5 eV off for Schottky and Frenkel pairs, nearly all in halides, and a like calculation of neutral oxygen vacancies was 0.8 eV off; those tests had no larger supercell and no host whose gap r²SCAN closes."}, "notes": ["Charges from +2 to −2 were calculated, in a supercell of 48 atoms whose images lie 10.3 Å apart. There, at one mean-value k-point, away from Γ, VASP relaxed 29 defect structures with PBEsol, and then, with r²SCAN+rVV10, the best at each charge that the defect held. A relaxation stops, often at its first step in the second functional, once it is predicted to gain under 4 meV more in the first or 8 meV in the second, and that gain is counted. One that runs out of steps may have up to 50 meV left. The size correction (after Kumagai and Oba) uses a static permittivity taken as 12.4 to 16.6 by axis. In our DFT code's perturbation theory with r²SCAN a polar vibration is too near zero in frequency to fix the permittivity, and that vibration is taken as real and very soft. That functional gives this crystal next to no gap, so the permittivity is a rough one, from a coarse k-mesh that avoids the points of high symmetry.", "This Hg has no valence electron left to give once the defect's charge is −2, so at 0 and +2 the further holes are on the host's atoms. Only the nearest neighbours are listed, so longer bonds may be left out.", "The remaining notes are on the crystal's structure and ground state.", "r²SCAN+rVV10 puts Cu's and Ag's filled d levels too high, so such a compound's gap is typically 0.6 to 1.1 eV too narrow, and can close."], "caution": "Some of these results are doubtful; see the notes after them.", "structure": {"cell": {"a": 8.386, "b": 7.45, "c": 7.073}, "sites": [["Ag", "4b", 0.2438, 0.1794, 0], ["Hg", "2a", 0, 0.3518, 0.4695], ["Sn", "2a", 0, 0.6678, 0.9791], ["Se", "2a", 0, 0.3489, 0.8529], ["Se", "2a", 0, 0.6828, 0.3408], ["Se", "4b", 0.2554, 0.1562, 0.3665]], "relaxed_in": "r²SCAN+rVV10", "starting_structure": "a measured one from the Crystallography Open Database"}, "values": {"host_band_gap_eV": 0.43, "stable_charges": null, "transition_levels": [{"charges": "+2/0", "above_valence_band_eV": null, "below_conduction_band_eV": null}, {"charges": "0/-2", "above_valence_band_eV": null, "below_conduction_band_eV": null}], "formation_energy_with_fermi_level_at_valence_band_top_eV": {"+2": null, "+1": 1.32, "0": 1.32, "-2": 2.04}, "formation_energy_with_fermi_level_in_mid_gap_eV": 1.32, "growth_for_these_energies": {"favours_the_defect": "most", "chemical_potentials_from_elements_at_0_K_eV": {"Hg": -0.46, "Sn": -1.24}, "in_equilibrium_with": ["the phases into which the crystal would decompose, in its place", "solid HgSe from the Materials Project", "solid SnSe₂ from the Materials Project", "solid Ag₈SnSe₆ from the Materials Project", "solid AgSe₂ (structure by analogy)"]}, "opposite_growth": {"chemical_potentials_from_elements_at_0_K_eV": {"Hg": -0.32, "Sn": -0.95}, "in_equilibrium_with": ["the phases into which the crystal would decompose, in its place", "solid HgSe from the Materials Project", "solid SnSe₂ from the Materials Project", "solid Ag₈SnSe₆ from the Materials Project", "solid AgSnSe₂ from the Materials Project"], "adds_to_formation_energy_eV": 0.14}}, "ground_state": {"method": "r²SCAN+rVV10", "program": "our DFT code", "energy_above_hull_meV_per_atom": 14, "magnetic_order": "none"}, "notes_on_the_results": {"notes": ["Aligned by the mean electrostatic potential, HSE06's valence-band top lies 0.30 eV below r²SCAN+rVV10's, and its conduction-band bottom 0.09 eV above r²SCAN+rVV10's, whose gap is 0.04 eV with the supercell's settings. Since its bands meet or nearly do, r²SCAN+rVV10's edges needn't be the same states as HSE06's, so whatever rests on them is rough. Spin–orbit coupling is left out, and may narrow that gap by up to a few tenths of an eV. Unless it is said below, a deep level stays put while those edges move, so its depth changes by that edge's shift.", "With r²SCAN+rVV10, VASP also relaxed the states that are stable or nearly so in a larger supercell, of 96 atoms whose images lie 13.3 Å apart, and corrected them likewise. That changed their energies by +0.06 eV at +1, +0.05 eV at 0, −0.11 eV at −1 and +0.01 eV at −2. The results include those changes, while the structures and the energy of any state that wasn't run there are the first cell's. Counting from the valence-band top, the first cell alone gave (+2/0) at 0.01 eV; (0/−2) at 0.38 eV. Not all of that is settled.", "Not every state passed its checks in the larger supercell: at a charge of +2, a carrier that was held in the first cell didn't stay localised there. So that cell gives no settled energy at a charge of +2. Any figure for that charge is only rough, and takes its change from the nearest states that passed, as +0.06 eV at +2. That leaves the list of stable charges and the level (+2/0) unsettled.", "At a charge of −2, it has 4 Se at 2.60 to 2.68 Å, where Sn had 4 Se at 2.56 Å. At a charge of 0, it has 2 Se at 2.49 Å, where Sn had 4 Se at 2.56 Å (of which 2 Se are now 3.08 Å away), and lies 1.5 Å off the site, and 2 Se atoms have moved 0.9 Å towards the defect's site, and two Se have formed a bond of 2.44 Å. At a charge of +2, it has 2 Se at 2.47 to 2.51 Å, where Sn had 4 Se at 2.56 Å (of which 2 Se are now 3.09 to 3.38 Å away), and lies 1.1 Å off the site, and one Se atom has moved 1.1 Å off its site, and two Se have formed a bond of 2.31 Å.", "These energies put the crystal 14 meV per atom above its competing phases of other formulas, which is within the functional's error, so it is taken as level with them, which narrows the chemical potentials' range or fixes them.", "This method gives each carrier all of its band edge's move from r²SCAN to HSE06, or none of it, though a carrier may really take a part. Carriers that several atoms near the defect share, or that spread widely only in the larger supercell, are given none, which may leave the calculated state too low at a charge of +2 and +1. Carriers in a wide orbital are given all of it, which raises the calculated state by 0.3 eV at a charge of −1, and may be too much. So the energy at a charge of +2 or −1 turns on that, and isn't settled. That leaves the list of stable charges and the levels (+2/0) and (0/−2) unsettled.", "These numbers aren't settled, and are only for information. The charges that came out stable are +2, 0 and −2. With the Fermi level at the valence-band top, the formation energy came out at 1.31 eV at a charge of +2 and 1.69 eV at −1. Counted from the valence-band top, the runs put the level (+2/0) at 0.00 eV and the level (0/−2) at 0.36 eV."]}, "run_times": {"this_property": ["Our DFT code, r²SCAN single point, 2 runs (16 atoms): 23 s (24 k-points) and 72 s (200 k-points) on 4 vCPUs (Intel Xeon).", "Our DFT code, r²SCAN single point with band energies (16 atoms, 120 k-points, bands at 127 k-points): 4 s on one H100 GPU.", "Our DFT code, r²SCAN single point with band energies, 2 runs (16 atoms, 120 k-points): 14 s (bands at 20 k-points) and 31 s (bands at 18 k-points) on 16 vCPUs.", "Our DFT code, r²SCAN single point with band energies (16 atoms, 54 k-points, bands at 4 k-points): 40 s on 4 vCPUs (Intel Xeon).", "Our DFT code, HSE06 single point with band energies, 2 runs (16 atoms, 36 k-points): 3.4 min (bands at 4 k-points) and 12 min (bands at 3 k-points) on 16 vCPUs (AMD EPYC).", "Our DFT code, HSE06 single point (16 atoms, 36 k-points): 9.7 min on 16 vCPUs (Intel Xeon).", "Our DFT code, r²SCAN DFPT permittivity and Born charges with their ground state (16 atoms, 3×3×3 k-mesh): 6.3 min on 16 vCPUs (AMD EPYC).", "Our DFT code, r²SCAN DFPT Γ-point phonons with their ground state (16 atoms, 3×3×3 k-mesh): 76 min on 16 vCPUs (AMD EPYC).", "pydefect, finite-size charge corrections, 29 runs: 2 to 4 s each on 4 vCPUs, summing to 64 s.", "Its runs, timed or not, include those on the perfect crystal, and any on an element, but not those behind its hull of competing phases."]}}